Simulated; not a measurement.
{"formula": "Ca8Bi5Sb", "space_group": "I-4", "property": "band gap", "method": {"name": "HSE06, without phonons or spin–orbit coupling", "program": "dft", "known_error": "In our tests HSE06 closed several narrow gaps, of up to 0.3 eV, and an optical one of 0.75 eV. A zero can also be false where the real crystal has a lower symmetry."}, "caution": "The crystal's structure or ground state is in some doubt; see the notes after the results.", "values": {"band_gap_eV": 0.0, "band_gap_with_spin_orbit_eV": null}, "structure": {"cell": {"a": 9.559, "c": 9.58}, "sites": [["Ca", "8g", 0.0733, 0.18, 0.302], ["Ca", "8g", 0.074, 0.3265, 0.9534], ["Bi", "2a", 0, 0, 0], ["Bi", "8g", 0.1238, 0.2509, 0.6277], ["Sb", "2c", 0, 0.5, 0.25]], "relaxed_in": "r²SCAN+rVV10", "starting_structure": "a calculated one from the Alexandria database"}, "ground_state": {"method": "r²SCAN+rVV10", "program": "dft", "energy_above_hull_meV_per_atom": 5, "band_gap_eV": 0.0, "band_gap_with_spin_orbit_eV": 0.0, "magnetic_order": "none"}, "notes_on_the_results": {"notes": ["HSE06 with spin–orbit coupling wasn't run, since so plain a metal would have no gap with it either.", "The remaining notes are on the crystal's structure and ground state.", "The ground state's Fermi level lies about 0.7 eV below a gap of about 1.3 eV, with 2 holes between them for every 14 atoms.", "Spin–orbit coupling takes the ground state's density of states at the Fermi level from 0.68 to 0.39 per eV per atom. So large a change may come from a sharp peak, and is then unreliable."]}, "run_times": {"this_property": ["HSE06 single point with band energies (14 atoms, 32 k-points, bands at 3 k-points): 49 s on 16 vCPUs (AMD EPYC)."]}}